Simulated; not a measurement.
{"formula": "Ba4Nb2O9", "space_group": "P6_3/m", "property": "Bader charges", "method": {"name": "r²SCAN, with Bader's analysis of the density", "program": "our DFT code", "known_error": "In our tests on over 100 crystals, our DFT code's and VASP's mean charges of an element differed by 0.01 e in the median, and by about 0.3 e at most, in perchlorates, where our DFT code's match a calculation with all the electrons."}, "notes": ["Sites are numbered by element in the order of the structure's list, and are given only where an element's atoms differ by 0.05 e or more.", "A Bader charge is not an oxidation state: in a salt it's usually smaller, and in an alloy it also counts how the atoms share the space.", "Our own script averages the atoms' charges, and gives any maximum of the density on a bond between two like atoms of a non-metal or metalloid to those atoms.", "The remaining notes are on the crystal's structure and ground state.", "In a wide-gap oxide of Ti, V, Nb, Ta, Mo or W, the gap in r²SCAN is typically 0 to 15% below the measured edge of absorption, by our tests."], "structure": {"cell": {"a": 6.09, "c": 16.548}, "sites": [["Ba", "2a", 0, 0, 0.25], ["Ba", "2b", 0, 0, 0], ["Ba", "4f", "1/3", "2/3", 0.1352], ["Nb", "4f", "1/3", "2/3", 0.6591], ["O", "6h", 0.4731, 0.0431, 0.25], ["O", "12i", 0.1102, 0.3554, 0.6088]], "relaxed_in": "r²SCAN", "starting_structure": "a calculated one from the Materials Project"}, "values": {"mean_charges_e": {"Ba": 1.6, "Nb": 2.77, "O": -1.33}, "charges_of_unlike_sites_e": {"O1": -1.38, "O2": -1.3}, "mean_basin_volumes_Å3": {"Ba": 25.4, "Nb": 9.3, "O": 16.2}}, "ground_state": {"method": "r²SCAN", "program": "our DFT code", "energy_above_hull_meV_per_atom": 0, "magnetic_order": "none"}, "run_times": {"this_property": ["Our DFT code, r²SCAN single point with Bader charges (30 atoms, 108 k-points): 18 s on 16 vCPUs (AMD EPYC)."]}}